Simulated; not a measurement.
{"material": "amorphous SiO₂/largely crystalline HfO₂ with an oxide layer of 50% Cs and 50% Tl", "family": "dipole layers between amorphous silica and largely crystalline hafnia", "design": {"dopant": "Tl", "codopant": "Cs", "share": 50}, "added_cations_1e14_per_cm2": {"Cs": 3.63, "Tl": 3.63}, "method": "Learned potentials made this structure. NEP89 quenched the two films, and PET-MAD relaxed them, and then, with every mass set to 25 u, melted the middle of the stack at 5000 K, held it at 3200 K for 4.5 ps, cooled it to 1400 K in 9 ps and then to 100 K, and relaxed it. r²SCAN at 500 eV (PAW, Γ point, dipole correction) then relaxed it for up to 12 steps, towards 0.12 eV/Å. Atoms tagged 0 stayed where the potentials put them, and those tagged 2 moved as one body. The undoped stacks' and crystalline oxides' values were calculated beforehand in the DFT code, with the same PAW files. A threshold shift is the vacuum step of a blank, which is the same stack with a layer of HfO₂, less this stack's.", "check_against_measurements": "This method missed its check: for six elements, differences between mean shifts were 0.32 V off, where 0.25 was allowed and predicting no change gives 0.44. That supports a large change's direction, and not its size. The other quantities are unchecked. No measured shift was compared for Cs. No measured shift was compared for Tl.", "limits": "There is no silicon channel, gate metal or fixed charge, and the layer was put at the interface by hand. The potentials have no explicit long-range electrostatics. PET-MAD's energies favour large dipoles more than r²SCAN's do, so it probably exaggerates differences between layers. The slab's free faces can set its gap. The melt's height is fixed by an assumed volume for each oxide, which the added thickness mostly repeats.", "note": "This is one small glass. Its step scatters from glass to glass by 0.6 to 1.2 V, depending on the layer, so only the mean of many is a prediction. A state's shares are as the DFT code divides it among the atoms, and another division would give other shares.", "zero_of_the_shifts": "The blank only adds HfO₂ to HfO₂, which should shift nothing, yet its vacuum step lies 0.26 ± 0.05 V from that of the stack with no layer, for an unknown cause. So the zero of these shifts is unsure by about that much, and those from the blank were mostly more negative than the measured ones.", "threshold_shift_of_all_cells_V": {"mean": -1.722, "standard_error": 0.103, "cells": 122, "mean_from_the_stack_with_no_layer": -1.457}, "r2SCAN": {"vacuum_step_hafnia_less_silica_eV": 0.993, "slab_gap_eV": 2.31, "highest_filled_state_shares": {"O": 0.62, "Si": 0.0, "Hf": 0.06, "Tl": 0.31, "Cs": 0.01}, "lowest_empty_state_shares": {"O": 0.28, "Si": 0.01, "Hf": 0.04, "Tl": 0.6, "Cs": 0.06}, "threshold_shift_V": -1.991, "largest_force_left_eV_per_angstrom": 0.781, "dopants": {"Cs": {"effective_coordination_number": 6.78, "oxygen_bond_angstrom": 3.195, "share_of_its_oxygens_on_Si": 0.41, "share_of_its_oxygens_on_Hf": 0.59}, "Tl": {"effective_coordination_number": 3.01, "oxygen_bond_angstrom": 2.485, "share_of_its_oxygens_on_Si": 0.0, "share_of_its_oxygens_on_Hf": 1.0}}, "Si_O_Si_bridges": 47, "oxygens_on_one_Si": 2, "O_O_bonds": 0}, "structure_from_the_learned_potentials": {"cell_angstrom": [10.5, 10.5, 30.0], "elements": "O O Si Si Si Si O Si O O O Si O O O O O O O O Si Si Si Si O O O O O O O Si O O O O O O Si O Si O O O Si Si Si Si O O Si Si Si O O O Si O O O O O O Si Si Si O O O O O O Hf O O O Hf O Hf O O Hf Hf O Hf O O O O Hf O Hf Hf O O O O O O O O O O O O O O O O Hf O O Hf Hf O Hf O O O O Hf Hf Hf O Hf Hf Hf Hf O O O O O O Hf O O O O Hf Hf O O Hf Tl O Cs O Tl Cs Cs O Cs Tl O Tl", "tags": "010000111110011101010010010000100010011011011011111011111011000100110000112111222221222122211122112221212111111212222112121212211211222112112121111111111111", "positions_angstrom": [[1.488, 1.186, 7.071], [3.599, 1.47, 9.984], [5.208, 3.607, 6.415], [2.001, 6.512, 8.636], [0.108, 1.765, 7.766], [2.524, 10.424, 6.845], [0.211, 3.715, 11.244], [7.975, 0.926, 12.079], [3.546, 3.207, 11.925], [3.912, 0.5, 12.407], [6.927, 2.165, 12.236], [10.142, 4.735, 8.066], [2.964, 9.984, 8.364], [9.545, 9.004, 10.804], [4.787, 9.644, 10.356], [7.946, 10.471, 13.398], [0.076, 7.246, 5.272], [8.333, 7.885, 13.02], [6.92, 10.474, 6.284], [5.822, 9.115, 12.847], [5.449, 0.636, 6.618], [6.545, 5.991, 6.557], [4.203, 4.692, 11.661], [3.738, 6.014, 6.28], [5.057, 3.62, 8.032], [6.618, 3.771, 10.057], [7.717, 6.801, 5.801], [5.443, 2.107, 5.938], [2.614, 6.814, 5.448], [1.752, 9.341, 5.914], [2.226, 7.044, 10.151], [5.653, 4.68, 9.095], [9.348, 0.839, 7.256], [1.266, 7.563, 7.64], [7.504, 7.836, 10.574], [9.539, 5.99, 7.245], [3.376, 6.123, 7.865], [1.091, 7.307, 12.7], [9.475, 4.732, 10.894], [9.103, 8.836, 6.387], [4.521, 9.51, 11.96], [0.196, 1.73, 9.403], [10.342, 3.314, 7.285], [9.48, 1.473, 11.809], [6.858, 3.674, 11.649], [9.23, 7.217, 6.201], [3.191, 1.677, 11.529], [7.257, 8.978, 13.646], [4.482, 5.132, 10.126], [9.152, 4.473, 9.335], [0.226, 2.091, 10.98], [4.172, 0.146, 9.243], [2.362, 7.154, 11.812], [8.296, 4.34, 11.941], [9.684, 6.294, 11.177], [7.86, 3.693, 17.733], [8.889, 7.648, 11.505], [7.96, 9.428, 8.481], [1.572, 1.529, 11.703], [7.469, 0.115, 10.77], [6.523, 4.466, 5.989], [3.907, 4.44, 5.852], [3.986, 0.092, 6.098], [8.068, 9.29, 10.054], [1.427, 7.761, 6.023], [8.323, 10.082, 7.054], [5.675, 4.522, 12.383], [3.39, 8.405, 12.158], [5.176, 6.732, 6.09], [1.083, 5.178, 8.676], [6.45, 5.825, 8.208], [5.37, 0.556, 8.237], [6.067, 4.767, 18.369], [4.327, 3.531, 17.8], [7.518, 4.367, 22.906], [0.702, 0.648, 18.836], [9.534, 2.602, 17.172], [9.85, 3.141, 19.541], [7.519, 8.148, 24.285], [0.524, 6.901, 22.704], [4.019, 4.373, 22.916], [5.769, 5.484, 23.189], [4.017, 8.151, 24.291], [7.077, 8.598, 15.194], [5.769, 0.239, 23.198], [0.519, 4.372, 22.915], [9.268, 1.602, 24.678], [0.026, 6.064, 18.835], [2.268, 1.607, 24.685], [4.018, 2.903, 24.309], [5.769, 1.604, 24.675], [0.716, 6.878, 20.503], [9.346, 10.069, 19.036], [2.096, 5.47, 21.03], [2.269, 9.299, 24.722], [2.269, 4.051, 24.728], [2.203, 2.778, 19.776], [0.258, 8.712, 19.617], [9.265, 4.047, 24.727], [0.522, 9.626, 22.905], [4.011, 1.654, 22.722], [7.054, 4.72, 20.112], [2.267, 6.857, 24.669], [2.212, 0.404, 21.041], [7.517, 1.649, 22.72], [3.523, 0.652, 18.686], [7.686, 6.183, 18.084], [4.692, 3.307, 20.341], [7.996, 8.858, 18.299], [8.879, 4.968, 19.384], [2.573, 5.6, 17.977], [4.007, 6.902, 22.705], [6.854, 7.728, 17.07], [0.521, 8.149, 24.29], [5.771, 9.295, 24.717], [2.269, 0.245, 23.203], [7.519, 9.622, 22.899], [2.405, 8.632, 17.392], [9.432, 0.462, 20.872], [4.017, 9.626, 22.905], [3.786, 7.205, 18.07], [0.518, 2.902, 24.31], [3.991, 1.493, 20.596], [9.27, 6.852, 24.657], [0.54, 1.816, 20.518], [9.269, 5.483, 23.189], [2.268, 5.489, 23.194], [2.124, 9.619, 19.113], [1.002, 2.943, 17.054], [5.772, 4.049, 24.728], [4.726, 5.925, 19.457], [5.38, 6.164, 16.941], [5.767, 6.855, 24.656], [0.52, 1.654, 22.723], [7.519, 2.9, 24.306], [5.543, 0.412, 21.068], [5.283, 8.582, 17.821], [9.267, 9.292, 24.715], [9.505, 5.81, 21.094], [2.782, 2.218, 17.485], [9.27, 0.239, 23.198], [9.194, 3.031, 15.326], [7.517, 6.896, 22.701], [3.213, 4.574, 19.648], [7.256, 2.046, 20.289], [8.977, 0.761, 17.477], [1.181, 4.098, 14.138], [2.752, 7.881, 19.866], [7.989, 4.942, 15.113], [1.142, 9.823, 14.214], [6.125, 8.166, 20.641], [3.239, 5.788, 12.299], [6.109, 0.699, 16.741], [0.706, 6.709, 16.728], [3.357, 1.842, 15.708], [4.747, 3.672, 15.18]]}, "structure_after_r2SCAN": {"cell_angstrom": [10.5, 10.5, 30.0], "elements": "O O Si Si Si Si O Si O O O Si O O O O O O O O Si Si Si Si O O O O O O O Si O O O O O O Si O Si O O O Si Si Si Si O O Si Si Si O O O Si O O O O O O Si Si Si O O O O O O Hf O O O Hf O Hf O O Hf Hf O Hf O O O O Hf O Hf Hf O O O O O O O O O O O O O O O O Hf O O Hf Hf O Hf O O O O Hf Hf Hf O Hf Hf Hf Hf O O O O O O Hf O O O O Hf Hf O O Hf Tl O Cs O Tl Cs Cs O Cs Tl O Tl", "tags": "010000111110011101010010010000100010011011011011111011111011000100110000112111222221222122211122112221212111111212222112121212211211222112112121111111111111", "positions_angstrom": [[1.488, 1.186, 7.071], [3.581, 1.465, 9.972], [5.208, 3.607, 6.415], [2.001, 6.512, 8.636], [0.108, 1.765, 7.766], [2.524, 10.424, 6.845], [0.203, 3.786, 11.185], [7.969, 1.012, 12.011], [3.555, 3.224, 11.871], [3.878, 0.528, 12.414], [6.902, 2.214, 12.246], [10.142, 4.735, 8.066], [2.964, 9.984, 8.364], [9.527, 9.075, 10.818], [4.796, 9.666, 10.37], [8.012, 10.558, 13.317], [0.076, 7.246, 5.272], [8.324, 7.96, 13.059], [6.92, 10.474, 6.284], [5.832, 9.211, 12.87], [5.449, 0.636, 6.618], [6.545, 5.991, 6.557], [4.158, 4.72, 11.655], [3.738, 6.014, 6.28], [5.057, 3.62, 8.032], [6.597, 3.778, 10.077], [7.717, 6.801, 5.801], [5.443, 2.107, 5.938], [2.614, 6.814, 5.448], [1.752, 9.341, 5.914], [2.22, 7.096, 10.122], [5.653, 4.68, 9.095], [9.348, 0.839, 7.256], [1.266, 7.563, 7.64], [7.483, 7.91, 10.619], [9.539, 5.99, 7.245], [3.376, 6.123, 7.865], [1.051, 7.446, 12.626], [9.445, 4.788, 10.871], [9.103, 8.836, 6.387], [4.517, 9.548, 11.975], [0.196, 1.749, 9.393], [10.342, 3.314, 7.285], [9.46, 1.582, 11.767], [6.82, 3.731, 11.68], [9.23, 7.217, 6.201], [3.172, 1.706, 11.514], [7.28, 9.12, 13.65], [4.485, 5.162, 10.119], [9.12, 4.51, 9.315], [0.229, 2.164, 10.956], [4.172, 0.146, 9.243], [2.342, 7.21, 11.779], [8.266, 4.399, 11.911], [9.638, 6.352, 11.166], [7.171, 4.918, 17.701], [8.884, 7.721, 11.535], [7.96, 9.428, 8.481], [1.554, 1.571, 11.68], [7.468, 0.208, 10.7], [6.523, 4.466, 5.989], [3.907, 4.44, 5.852], [3.986, 0.092, 6.098], [8.054, 9.342, 10.059], [1.427, 7.761, 6.023], [8.323, 10.082, 7.054], [5.622, 4.567, 12.418], [3.435, 8.394, 12.163], [5.176, 6.732, 6.09], [1.083, 5.178, 8.676], [6.45, 5.825, 8.208], [5.37, 0.556, 8.237], [5.358, 5.868, 18.645], [3.429, 5.029, 17.726], [6.846, 5.834, 22.967], [0.159, 2.098, 18.777], [8.843, 3.844, 17.245], [9.17, 4.389, 19.616], [6.847, 9.615, 24.346], [-0.149, 8.368, 22.764], [3.346, 5.84, 22.976], [5.097, 6.95, 23.25], [3.345, 9.618, 24.351], [7.142, 8.915, 15.219], [5.097, 1.706, 23.258], [-0.154, 5.839, 22.976], [8.596, 3.069, 24.738], [-0.567, 7.227, 18.956], [1.595, 3.074, 24.746], [3.346, 4.37, 24.37], [5.097, 3.071, 24.736], [-0.095, 8.233, 20.59], [8.872, 11.349, 19.041], [1.482, 7.104, 21.027], [1.597, 10.766, 24.782], [1.596, 5.518, 24.789], [1.541, 4.316, 20.033], [-0.087, 10.054, 19.644], [8.593, 5.514, 24.788], [-0.151, 11.093, 22.966], [3.339, 3.12, 22.783], [6.487, 5.623, 20.29], [1.595, 8.323, 24.729], [1.587, 1.859, 21.095], [6.845, 3.116, 22.781], [2.946, 2.187, 18.769], [6.984, 7.366, 18.447], [4.111, 4.779, 20.084], [7.746, 9.908, 18.365], [8.227, 6.184, 19.542], [2.029, 7.243, 17.964], [3.334, 8.369, 22.765], [6.526, 8.827, 17.163], [-0.152, 9.616, 24.351], [5.098, 10.762, 24.778], [1.596, 1.712, 23.264], [6.846, 11.089, 22.96], [2.012, 10.127, 17.346], [8.874, 1.728, 20.893], [3.345, 11.093, 22.966], [3.383, 8.79, 18.076], [-0.154, 4.369, 24.37], [3.325, 3.003, 20.648], [8.598, 8.319, 24.718], [-0.055, 3.159, 20.587], [8.596, 6.95, 23.25], [1.596, 6.956, 23.255], [1.685, 11.064, 19.051], [0.262, 4.58, 17.144], [5.1, 5.516, 24.788], [4.165, 7.29, 19.489], [4.905, 7.386, 17.006], [5.095, 8.322, 24.716], [-0.152, 3.121, 22.783], [6.846, 4.367, 24.366], [4.827, 1.873, 21.16], [4.999, 9.941, 17.552], [8.595, 10.759, 24.776], [8.732, 7.263, 21.153], [2.022, 3.6, 17.482], [8.598, 1.706, 23.259], [8.53, 4.013, 15.362], [6.845, 8.362, 22.762], [2.507, 6.098, 19.586], [6.687, 3.087, 20.188], [8.31, 1.98, 17.533], [0.548, 4.639, 14.057], [2.824, 9.645, 19.783], [6.844, 5.554, 15.026], [0.913, 10.011, 14.254], [5.646, 9.672, 20.608], [3.148, 5.806, 12.233], [5.344, 2.063, 16.185], [0.025, 7.161, 16.736], [2.464, 2.925, 15.813], [3.375, 6.22, 15.485]]}, "run_times": ["melt and quench of 2 cells with the learned potential PET-MAD, 64 runs (156 atoms): 1,880 to 4,487 s each on 4 vCPUs (AMD EPYC, Intel Xeon).", "r²SCAN relaxation, 124 runs (156 atoms): 123 to 1,184 s each on 16 vCPUs (AMD EPYC, Intel Xeon).", "HSE06 single point, 4 runs (156 atoms): 455 to 1,571 s each on 16 vCPUs (AMD EPYC, Intel Xeon)."]}